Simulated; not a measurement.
{"formula": "Ba2AtBr3", "space_group": "P-4m2", "property": "refractive index and optical absorption", "method": {"name": "r²SCAN+rVV10 by independent particles, moved to HSE06's gap, without excitons, local fields, phonons or spin–orbit coupling", "program": "dft", "known_error": "In our tests on 54 crystals with direct gaps over 1.2 eV, it missed the refractive index measured below the gap by 3% on average, while Abbe numbers were about a quarter too high, and absorption near the edge was often only half the measured."}, "notes": ["If p, d or f levels of At form a band edge, spin–orbit coupling mixes them, which can brighten a weak or forbidden transition, though not one that parity forbids.", "The onsets rest on HSE06's gap, which is too narrow in such halides, and leave out excitons, which lower a real edge and so take back part of that error. In our tests on five, that gap lay from 1.5 eV under the measured edge of absorption to 0.3 above it.", "The remaining notes are on the crystal's structure and ground state.", "Nearly all the compounds of At from which the hull is built are copies of like elements' compounds, so a missing competing phase is likelier than usual.", "Spin–orbit coupling, left out unless a result names it, is strong in At. In our r²SCAN tests it raised four astatides' formation energies by 0.2 eV per At atom, lowered KAtF₄'s by as much, and narrowed the astatides' gaps by up to 0.9 eV.", "The gap of a halide in r²SCAN+rVV10 is typically 25 to 35% too narrow, by our tests.", "With spin–orbit coupling a gap in r²SCAN+rVV10 is usually too narrow, so it needn't be nearer the real one than the gap without."], "caution": "Some of these results are doubtful; see the notes after them.", "values": {"refractive_index_at_long_wavelengths": 1.86, "electronic_permittivity": 3.47, "refractive_index_at_589_nm": 1.91, "refractive_index_at_589_nm_by_polarisation": {"across c": 1.9, "along c": 1.91}, "birefringence_at_long_wavelengths": 0.004, "birefringence_at_589_nm": 0.005, "abbe_number": 28, "onset_of_direct_absorption_at_1_per_μm_eV": 4.98, "onset_above_band_gap_eV": 0.35, "onset_of_direct_absorption_at_10_per_μm_eV": 5.42, "direct_absorption_at_589_nm_per_μm": 0, "efficiency_of_an_ideal_solar_cell_0.5_μm_thick_by_direct_absorption_percent": 0.0}, "structure": {"cell": {"a": 5.574, "c": 7.895}, "sites": [["Ba", "2g", 0, 0.5, 0.2659], ["At", "1a", 0, 0, 0], ["Br", "1b", 0.5, 0.5, 0], ["Br", "1c", 0.5, 0.5, 0.5], ["Br", "1d", 0, 0, 0.5]], "relaxed_in": "r²SCAN+rVV10", "starting_structure": "a guess, made by putting other elements into another crystal's structure, with its cell estimated from like compounds, by learned potentials and a fit to DFT's volumes"}, "ground_state": {"method": "r²SCAN+rVV10", "program": "dft", "energy_above_hull_meV_per_atom": 89, "magnetic_order": "none"}, "notes_on_the_results": {"notes": ["Every transition is moved up by 0.65 eV, which makes the least direct gap 4.82 eV, as in HSE06. The band gap in HSE06 is 4.63 eV, and without phonons nothing is absorbed between the two.", "The transition across r²SCAN+rVV10's least direct gap, at M, is weak: its Kane energy 2|p|²/m is 0.12 eV, as a mean over polarisations (0.00 across c and 0.37 along c). Several states lie at each end, and the Kane energy is summed over those at one end. The first transition at that point whose mean Kane energy is 1 eV or more lies 1.06 eV higher.", "The polarisations' onsets lie close together: their spread, from where one reaches 1 per μm to where all do, is 0.01 eV.", "Up to 12 eV, the mean ε₂, smoothed by 0.1 eV, has peaks of 6.4 at 7.6 eV and 4.2 at 9.0 eV.", "Spin–orbit coupling, which is left out, narrows the least direct gap by 0.64 eV, and may move the onsets by as much."]}, "run_times": {"this_property": ["HSE06 single point (6 atoms, 32 k-points): 16 s on 16 vCPUs (Intel Xeon).", "r²SCAN+rVV10 single point with independent-particle optics, 2 runs (6 atoms, 64 k-points): 22 s (1 k-point for the optics, 30 empty bands) and 3.4 min (52 empty bands, k·p interpolation between the k-points) on 4 vCPUs (Intel Xeon).", "Together these used 19 vCPU-minutes."]}}